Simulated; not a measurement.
{"formula": "NaGe3P3", "space_group": "Pmc2_1", "property": "relaxed structure and ground state", "method": {"name": "PBEsol", "program": "VASP 6.6.1", "in_general": "The crystal is relaxed with density functional theory in VASP, a plane-wave PAW code, using PBEsol, a GGA functional, with spin. DFT starts from a learned potential's guess (PET-MAD or PET-OMat) where that lies near the starting structure, and from the starting structure too where the guess goes far. A few collinear magnetic orders are tried wherever a moment survives, and the relaxation keeps the starting symmetry unless such an order lowers it. All this is at 0 K, for perfectly ordered crystals, without zero-point energy, spin–orbit coupling, a Hubbard U or long-range dispersion forces. VASP gives the energies, forces and stresses, and our own optimiser moves the atoms and the cell, with the stress corrected for the finite cutoff."}, "values": {"volume_Å3_per_atom": 22.27, "density_g_per_cm3": 3.56, "formation_energy_eV_per_atom": -0.17, "band_gap_eV": 1.0, "least_direct_gap_eV": 1.37, "magnetic_order": "none"}, "structure": {"cell": {"a": 3.612, "b": 8.374, "c": 10.308}, "sites": [["Na", "2a", 0, 0.1272, 0], ["Ge", "2a", 0, 0.2114, 0.2819], ["Ge", "2a", 0, 0.4981, 0.8552], ["Ge", "2b", 0.5, 0.3162, 0.5884], ["P", "2a", 0, 0.2652, 0.7255], ["P", "2b", 0.5, 0.1318, 0.4202], ["P", "2b", 0.5, 0.4299, 0.9952]], "relaxed_in": "PBEsol", "starting_structure": "a measured one from the Crystallography Open Database", "before_relaxation": {"space_group": "Pmc2_1", "cell": {"a": 3.628, "b": 8.407, "c": 10.332}, "sites": [["Na", "2a", 0, 0.13, 0], ["Ge", "2a", 0, 0.2058, 0.277], ["Ge", "2a", 0, 0.4969, 0.8549], ["Ge", "2b", 0.5, 0.3148, 0.588], ["P", "2a", 0, 0.2654, 0.7242], ["P", "2b", 0.5, 0.1288, 0.423], ["P", "2b", 0.5, 0.4323, 0.9948]]}}, "measured": ["Measured at 93 K: a = 3.628 Å, b = 8.407 Å and c = 10.332 Å (Feng et al., Dalton Transactions, 2011; COD 7017702). The relaxed volume is 1.1% smaller. In the measured cell, the relaxed fractional coordinates put every atom within 0.07 Å of its measured place."], "notes_on_the_results": {"notes": ["Relaxed NaGe₃P₃: space group Pmc2_1, 14 atoms in the primitive cell, 22.27 Å³ per atom, 3.56 g/cm³", "Neighbours: Na has 5 P (2 at 2.94, 1 at 3.06 and 2 at 3.11 Å) and 1 Ge at 2.99 Å. Ge1 has 2 P at 2.40 Å, 1 Ge at 2.55 Å and 1 Na at 2.99 Å. Ge2 has 3 P (1 at 2.36 and 2 at 2.38 Å) and 1 Ge at 2.55 Å [GeP₃, with angles of 98 and 99°]. Ge3 has 4 P (1 at 2.32 and 3 at 2.33 Å) [GeP₄ tetrahedron, angles 101 to 115°]. P1 has 3 Ge (2 at 2.33 and 1 at 2.36 Å) and 1 Na at 3.06 Å. P2 and P3 have 3 Ge at 2.32 to 2.40 Å and 2 Na at 2.94 to 3.11 Å. The shortest Na–Na distance is 3.61 Å.", "Formation energy: −0.170 eV per atom, from bcc Na (space group Im-3m), Ge (space group Fd-3m) and black P (space group Cmce; measured enthalpies usually start from red P or else from white P, which lies higher).", "Magnetism: no moments survive from a start with parallel spins.", "Band gap (PBEsol): 1.00 eV, indirect, from the zone-boundary point k = (0, 0.5, 0) to the zone-boundary point k = (0.5, 0, 0). The least direct gap is 1.37 eV, at a point near k = (0, 0, 0.41). Here k is in the reciprocal axes of the conventional cell."]}, "run_times": {"this_calculation": ["VASP, PBEsol single point, 2 runs (14 atoms): 36 s (16 k-points, spin-polarised, light settings) and 72 s (72 k-points) on 16 vCPUs (AMD EPYC).", "The learned potential PET-OMat, finite-difference Hessian to precondition DFT's relaxation (14 atoms): 9 s on 4 vCPUs (AMD EPYC).", "VASP, PBEsol relaxation (14 atoms, 16 k-points, 4 steps): 85 s on 16 vCPUs (AMD EPYC).", "VASP, PBEsol single point with band energies (14 atoms, 32 k-points, bands at 99 k-points): 2.8 min on 16 vCPUs (AMD EPYC).", "Together these used 97 vCPU-minutes."]}}